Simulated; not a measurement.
{"formula": "CsRbCl6", "space_group": "P2/m", "property": "Bader charges", "method": {"name": "r²SCAN+rVV10, with Bader's analysis of the density", "program": "our DFT code", "known_error": "In our tests on over 100 crystals, our DFT code's and VASP's mean charges of an element differed by 0.01 e in the median, and by about 0.3 e at most, in perchlorates, where our DFT code's match a calculation with all the electrons."}, "notes": ["Sites are numbered by element in the order of the structure's list, and are given only where an element's atoms differ by 0.05 e or more.", "A Bader charge is not an oxidation state: in a salt it's usually smaller, and in an alloy it also counts how the atoms share the space.", "Our own script averages the atoms' charges, and gives any maximum of the density on a bond between two like atoms of a non-metal or metalloid to those atoms.", "The remaining notes are on the crystal's structure and ground state.", "DFT overbinds the Cl₃⁻ ion. In our test of the free ion, Cl⁻ and Cl₂ bind by 1.07 eV in CCSD(T), but by 1.50 in r²SCAN and 1.29 in HSE06. So a crystal that holds it can seem more stable than it is, by about that difference for each ion. In our tests on three salts of Br₃⁻ and I₃⁻, which are measured from the solid halogens, r²SCAN and HSE06 differed by under 0.1 eV, against 0.6 to 0.7 for those of F₃⁻.", "The gap of a halide in r²SCAN+rVV10 is typically 25 to 35% too narrow, by our tests."], "values": {"mean_charges_e": {"Cs": 0.88, "Rb": 0.89, "Cl": -0.29}, "charges_of_unlike_sites_e": {"Cl1": -0.04, "Cl2": -0.04, "Cl3": -0.42, "Cl4": -0.42}, "mean_basin_volumes_Å3": {"Cs": 35.1, "Rb": 27.9, "Cl": 28.5}}, "structure": {"cell": {"a": 5.106, "b": 5.981, "c": 7.897, "beta": 104.02}, "sites": [["Cs", "1a", 0, 0, 0], ["Rb", "1h", 0.5, 0.5, 0.5], ["Cl", "1c", 0, 0, 0.5], ["Cl", "1e", 0.5, 0.5, 0], ["Cl", "2m", 0.412, 0, 0.6973], ["Cl", "2n", 0.0995, 0.5, 0.7891]], "relaxed_in": "r²SCAN+rVV10", "starting_structure": "a calculated one from the Open Quantum Materials Database"}, "ground_state": {"method": "r²SCAN+rVV10", "program": "our DFT code", "energy_above_hull_meV_per_atom": 10, "magnetic_order": "none"}, "notes_on_the_results": {"notes": ["The remaining notes are on the crystal's structure and ground state.", "The crystal's relaxation began in space group P-1 with 8 atoms in the primitive cell, and ended within 0.03 Å of the higher symmetry of space group P2/m."]}, "run_times": {"this_property": ["Our DFT code, r²SCAN+rVV10 single point with Bader charges (8 atoms, 192 k-points): 5 s on 16 vCPUs (AMD EPYC)."]}}